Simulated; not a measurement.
{"formula": "Cs3Mo4O4(PO4)3", "space_group": "P1", "property": "band gap", "method": {"name": "HSE06, without phonons or spin–orbit coupling", "program": "our DFT code", "known_error": "In our one test on a magnet of a 4d or 5d metal HSE06's gap was about 2 eV wider than the measured one, and in 44 magnetic insulators of 3d metals it missed by 0.7 eV on average."}, "notes": ["The least direct gap is taken within one spin.", "An atomic sphere holds only a third to three quarters of a 4d or 5d ion's spin.", "Coordinates of k are in the reciprocal axes of the conventional cell.", "The remaining notes are on the crystal's structure and ground state.", "In r²SCAN+U, our DFT code puts Mo₂O₃, of which our lists have no measured sample, 0.2 eV per Mo below a mixture of Mo and MoO₂, with the metal at its fitted energy. VASP, whose U acts on other orbitals, puts it 0.1 eV above. So the energy of a reaction in which trivalent Mo changes its valence is unsure by a few tenths of an eV per Mo, which can bear on the energy above the hull.", "The gap in r²SCAN+U may be too narrow, but a U on Mo or W can also open a gap in a crystal that is really a metal.", "r²SCAN+U can choose the wrong magnetic order, or give one to a crystal that really has none.", "With a U, an order of the d orbitals can distort a crystal far more than it really does."], "caution": "Some of these results are doubtful; see the notes after them.", "structure": {"cell": {"a": 7.985, "b": 8.007, "c": 8.03, "alpha": 90.59, "beta": 91.02, "gamma": 91.09}, "sites": [["Cs", "1a", 0, 0, 0], ["Cs", "1a", 0.0137, 0.496, 0.4864], ["Cs", "1a", 0.5034, 0.9932, 0.4925], ["Mo", "1a", 0.371, 0.6316, 0.8709], ["Mo", "1a", 0.3743, 0.3668, 0.1326], ["Mo", "1a", 0.6385, 0.3639, 0.8665], ["Mo", "1a", 0.6432, 0.6349, 0.1415], ["P", "1a", 0.0066, 0.497, 0.9975], ["P", "1a", 0.5067, 0.9979, 0.0012], ["P", "1a", 0.5089, 0.498, 0.5038], ["O", "1a", 0.1074, 0.3793, 0.1092], ["O", "1a", 0.1162, 0.6027, 0.877], ["O", "1a", 0.3826, 0.6283, 0.1232], ["O", "1a", 0.3868, 0.0998, 0.1078], ["O", "1a", 0.3892, 0.3792, 0.8686], ["O", "1a", 0.3943, 0.6106, 0.6074], ["O", "1a", 0.3935, 0.884, 0.8834], ["O", "1a", 0.3948, 0.381, 0.3962], ["O", "1a", 0.6168, 0.1015, 0.8823], ["O", "1a", 0.6204, 0.3808, 0.6118], ["O", "1a", 0.6201, 0.6206, 0.8806], ["O", "1a", 0.6247, 0.9008, 0.1169], ["O", "1a", 0.6295, 0.6108, 0.4062], ["O", "1a", 0.6372, 0.3738, 0.1117], ["O", "1a", 0.8951, 0.3833, 0.8803], ["O", "1a", 0.9107, 0.6186, 0.1071]], "relaxed_in": "r²SCAN+U (U = 2.7 eV on Mo)", "starting_structure": "a calculated one from the Open Quantum Materials Database"}, "values": {"band_gap_eV": 1.42, "gap_type": "indirect", "valence_top_at": "Γ", "conduction_bottom_at": "zone-boundary point k = (−0.5, 0.5, 0.5)", "least_direct_gap_eV": 1.5, "least_direct_gap_at": "zone-boundary point k = (0.5, 0, 0)", "sizes_of_the_largest_moments_within_atomic_spheres_μB": {"Mo": 1.63}}, "ground_state": {"method": "r²SCAN+U", "program": "our DFT code", "energy_above_hull_meV_per_atom": 21, "band_gap_eV": 1.27, "magnetic_order": "ferrimagnetic"}, "notes_on_the_results": {"notes": ["Both edges belong to the majority spin.", "HSE06 can hold up moments and open a false gap in a compound of a 4d or 5d metal that is really a metal, as many ruthenates and molybdates are.", "The remaining notes are on the crystal's structure and ground state.", "The crystal's relaxation began in space group P-43m with 26 atoms in the primitive cell, and didn't keep that symmetry.", "Against the structure on which the magnetic orders were first compared, the lowest one's relaxation shifts atoms by up to 0.08 Å.", "A U works against bonds between atoms of Mo or W, and favours moments in their place. In this crystal, atoms of Mo or W have moments, and their polyhedra share edges or faces. Not all such neighbours really bond. But if these do, their moments, their couplings and the gap may be false, and a form with shorter bonds may be more stable. An oxide may also seem much more stable than it is: of 36 with such moments, the U lowered the energy above the hull in 28, and by over 100 meV per atom in 11."]}, "run_times": {"this_property": ["Our DFT code, HSE06 single point, 2 runs (26 atoms, 16 k-points, spin-polarised): 94 s to 1.9 min each on 32 vCPUs (Intel Xeon).", "Our DFT code, PBEsol+U single point, 2 runs (26 atoms, 8 k-points, spin-polarised): 16 to 49 s each on 4 vCPUs (Intel Xeon).", "Our DFT code, PBEsol+U search for the lowest filling of the orbitals (26 atoms, 8 k-points, spin-polarised, light settings): 3.2 min on 4 vCPUs (Intel Xeon).", "Together these used 2.1 vCPU-hours."]}}